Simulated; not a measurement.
{"formula": "Se2O2F2", "space_group": "C2", "property": "relaxed structure and formation energy", "method": {"name": "r²SCAN+rVV10", "program": "dft", "known_error": "On layered crystals in our tests, it missed measured formation enthalpies by 0.08 eV per atom and volumes by 1.9% on average; but in 131 F-rich crystals, r²SCAN+rVV10, mostly without a U, made every volume smaller than the measured one, by 6% on average. Its competing phases and elements may have used any of our builds. Put on one zero, their energies agreed within 0.13 meV per atom in nine of ten, but about one magnetic run in fifty ended in another state."}, "notes": ["A learned potential took the relaxation's first steps, and DFT finished it. No distortion of lower symmetry was looked for, except any that an order of spins or orbitals brings, so the crystal may be unstable against one.", "The hull is built from a list of measured and predicted phases of these elements, in the same method. Most of those were relaxed by a learned potential and then loosely by DFT, which in a few left the potential's cell as it was.", "Our list of phases has no other structure of this formula, so none was compared.", "The gap in r²SCAN+rVV10 is typically 20 to 30% too narrow, by our tests."], "structure": {"cell": {"a": 7.662, "b": 4.371, "c": 6.544, "beta": 121.02}, "sites": [["Se", "4c", 0.1921, 0, 0.1719], ["O", "4c", 0.2331, 0.3478, 0.1058], ["F", "4c", 0.1096, 0.1377, 0.3673]], "relaxed_in": "r²SCAN+rVV10", "before_relaxation": {"source": "a calculated one from the Alexandria database", "space_group": "C2", "cell": {"a": 7.965, "b": 4.483, "c": 6.878, "beta": 118.1}, "sites": [["Se", "4c", 0.1831, 0, 0.1585], ["O", "4c", 0.2296, 0.344, 0.0994], ["F", "4c", 0.1016, 0.1296, 0.3514]]}}, "values": {"formation_energy_eV_per_atom": -1.046, "energy_above_hull_meV_per_atom": 122, "cohesive_energy_eV_per_atom": 3.19, "band_gap_eV": 1.65, "gap_is_direct": true, "least_direct_gap_eV": 1.65, "density_g_per_cm3": 4.03, "volume_Å3_per_atom": 15.65, "magnetic_order": "none", "dimensions_of_bonding": 2, "is_polar": true, "nearest_neighbours_Å": {"Se–O": 1.65, "Se–F": 1.8}, "neighbours": {"Se": "2 O at 1.65 and 2.27 Å, 1 F at 1.80 Å and 1 Se at 2.63 Å", "O": "2 Se at 1.65 and 2.27 Å (130° apart)", "F": "1 Se at 1.80 Å"}, "lowest_mixture_of_other_formulas": [{"formula": "SeOF2", "space_group": "Pca2_1", "share_of_atoms": 0.667, "formation_energy_eV_per_atom": -1.471, "structure_is_from": "the Materials Project"}, {"formula": "SeO2", "space_group": "P4_2/mbc", "share_of_atoms": 0.25, "formation_energy_eV_per_atom": -0.753, "structure_is_from": "the Materials Project"}, {"formula": "Se", "share_of_atoms": 0.083}], "energy_above_that_mixture_meV_per_atom": 122}, "notes_on_the_results": {"notes": ["Through its 2 O and 1 F, Se shares corners with 2 Se (Se–O–Se 130°).", "The strongest bonds, judged by their lengths, form layers, and the shortest contact between those is F–F at 2.93 Å.", "The formation energy is relative to trigonal Se, O₂ molecules and F₂ molecules.", "No moments survive from a start with parallel spins.", "The band gap is direct, at the zone-boundary point k = (1, 0, −0.5). Here k is in the reciprocal axes of the conventional cell."]}, "run_times": {"relaxation_and_ground_state": ["The learned potential PET-MAD, first guess at the structure, which DFT may not use (6 atoms): 14 s on 4 vCPUs (Intel Xeon).", "r²SCAN+rVV10 single point (6 atoms, 100 k-points, spin-polarised): 12 s on 4 vCPUs (AMD EPYC).", "r²SCAN+rVV10 relaxation (6 atoms, 100 k-points, 13 steps): 27 s on 4 vCPUs (AMD EPYC).", "r²SCAN+rVV10 relaxation (6 atoms, 450 k-points, 2 steps): 8 s on 16 vCPUs (AMD EPYC).", "r²SCAN+rVV10 single point with band energies, 2 runs (6 atoms, 96 k-points): 7 s (bands at 5 k-points) and 15 s (bands at 165 k-points) on 4 vCPUs (AMD EPYC).", "Together these used 7.1 vCPU-minutes."]}}